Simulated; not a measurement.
{"material": "Fd-3m SrPd₂(110) on I4/mmm TiH₂(112)", "family": "joints between two conductors", "design": {"substrate": "TiH2", "film": "SrPd2", "fit": 1}, "method": "One abrupt interface between two stoichiometric slabs in vacuum, at 0 K, with the film strained to the substrate. Indices are on the axes of each space group's standard setting. Each crystal was relaxed beforehand in r²SCAN+rVV10 in VASP. The learned potential PET-MAD ranked its faces and endings, and with D3 chose the arrangement, and but for magnetic metals and some other magnets set the film's thinning and inner displacements and each slab's far face, which DFT holds as they are. r²SCAN+rVV10 in our DFT code (PAW, 480 eV, dipole correction) relaxed up to 6 Å on each side of the interface, and the same atoms of each slab alone, for up to three pairs of endings. The values are those of the pair with the highest work of separation less the cost of its two cuts, which is the potential's less what the bare slabs gain in DFT.", "check_against_measurements": {"summary": "The works were compared with published values for 30 pairs. The 6 pairs of solid elements, whose values rest on estimated surface energies, were 0.27 J/m² off (root mean square), but the 24 of a metal on a carbide, nitride or boride, mostly measured as liquid drops and then raised by 28% (the median by which the solid metals' calculated surface energies exceed their liquids' measured surface tensions), were 1.3 J/m² too high on average, and their differences hardly beat predicting none (1.15 against 1.26 J/m²). The work functions of 41 faces, nearly all of elements, were 0.31 eV off, and 0.11 eV too low on average. Works between other compounds, and the distance, are unchecked. About a fifth of the library was added after this comparison: most of its magnets, ordered alloys and semimetals, every crystal of over 24 atoms, and those with Pr, Nd or a noble gas.", "properties": {"work of separation": {"bar": "missed, with an error in a change of 1.18 J/m², against a bar of 0.45 and 1.44 for predicting no change", "least_change_taken_as_resolved": "1.45 J/m²"}, "contact potential": {"bar": "missed, with an error in a change of 0.41 eV, against a bar of 0.30 and 0.82 for predicting no change", "least_change_taken_as_resolved": "0.45 eV"}}}, "warnings": ["Nothing tests how far the two crystals would react in time, or whether this interface could be grown. Other faces, endings or oxygen contents can give very different values."], "substrate": {"formula": "TiH2", "space_group": "I4/mmm", "lattice_lengths_A": [3.194, 3.194, 4.168], "face": "(112)", "cells_in_the_ending": 1, "outer_planes_before_relaxing": "TiH₂, TiH₂ at 1.5 Å", "on_the_relaxed_bare_face": "each element's outermost atom lies at a depth of 0.0 Å for H and 0.4 Å for Ti", "bare_work_function_eV": 3.3}, "film": {"formula": "SrPd2", "space_group": "Fd-3m", "lattice_lengths_A": [7.834, 7.834, 7.834], "face": "(110)", "cells_in_the_ending": 1, "outer_planes_before_relaxing": "Pd₂, Sr₂Pd₂ at 1.4 Å, Pd₂ at 2.8 Å", "on_the_relaxed_bare_face": "each element's outermost atom lies at a depth of 0.0 Å for Pd and 0.9 Å for Sr", "note": "The lattice lengths are the unstrained crystal's, and the bare levels the strained film's.", "bare_work_function_eV": 3.86}, "fit": "1 cell of SrPd₂(110) on 3 of TiH₂(112), with [1-10] along [1-31], in 41.6 Å² and 93 atoms; the film is strained by −0.1% and −3.9% in the plane and +2.4% along its normal", "values": {"work_of_separation_J_per_m2": 2.28, "shortest_distance_across_A": 1.85, "contact_potential_eV": 0.56}, "standard_errors": {}, "definitions": {"work_of_separation_J_per_m2": "The energy to part the interface into two relaxed slabs, with the film still strained.", "shortest_distance_across_A": "The shortest distance between an atom of the substrate and one of the film.", "contact_potential_eV": "The film's work function less the substrate's, on the bare faces that join."}, "search": ["the learned potential PET-MAD, with D3's dispersion, relaxed 32 placings of 3 pairs of endings, and has a work of separation of 2.37 J/m² for this one", "TiH₂ ends, before relaxing and in one cell of its face, in TiH₂, TiH₂ at 1.5 Å", "SrPd₂ ends, before relaxing and in one cell of its face, in Pd₂, Sr₂Pd₂ at 1.4 Å, Pd₂ at 2.8 Å"], "other_endings": ["in the same DFT with SrPd₂ ending in Sr₂Pd₂, Pd₂ at 1.4 Å, Sr₂Pd₂ at 2.8 Å, which ranks 0.28 J/m² behind: contact potential −0.45 eV and work of separation 2.00 J/m², with a bare work function of 2.85 eV for SrPd₂ and Pd–H nearest across (its joined cell's furthest atom, of Ti, moved 0.57 Å)", "in the same DFT with SrPd₂ ending in Pd, Sr₂Pd₂ at 1.4 Å, Pd₂ at 2.8 Å (the cut goes through a plane of Pd₂, and leaves it partly filled, with Pd), which ranks 0.30 J/m² behind: contact potential +0.22 eV and work of separation 1.93 J/m², with a bare work function of 3.52 eV for SrPd₂ and Pd–H nearest across (its joined cell's furthest atom, of Pd, moved 0.63 Å)"], "bonding": "shortest distance across 1.85 Å (Pd–H, the film's atom first); contacts within 1.17 times their covalent radii and 0.7 Å of both atoms' shortest: Pd–H 9.6 per nm² at 1.85–1.95 Å, Sr–H 4.8 per nm² at 2.63 Å, Pd–Ti 4.8 per nm² at 2.99 Å, Sr–Ti 4.8 per nm² at 3.28–3.29 Å", "structure": {"cell_A": [[3.073, 4.517, 0.0], [-6.146, 4.517, 0.0], [0.0, 0.0, 38.4]], "symbols": "Ti H H Ti H H Ti H H Ti H H Ti H H Ti H H Ti H H Ti H H Ti H H Ti H H Ti H H Ti H H Ti H H Ti H H Ti H H Ti H H Ti H H Ti H H Ti H H Ti H H Ti H H Sr Sr Pd Pd Pd Pd Sr Sr Pd Pd Pd Pd Sr Sr Pd Pd Pd Pd Sr Sr Pd Pd Pd Pd Sr Sr Pd Pd Pd Pd", "substrate_atoms": 63, "positions_from_the_learned_potential_A": [[-2.54, 4.52, 7.93], [-1.01, 5.6, 7.51], [-4.08, 3.43, 7.51], [-1.03, 6.77, 9.07], [-2.57, 7.83, 9.23], [-2.57, 5.72, 9.23], [-2.61, 4.52, 10.68], [-1.08, 5.66, 10.65], [-4.15, 3.37, 10.65], [-1.17, 6.78, 12.18], [-2.7, 7.9, 12.18], [-2.7, 5.65, 12.18], [-2.74, 4.5, 13.69], [-1.21, 5.64, 13.69], [-4.29, 3.4, 13.69], [-1.22, 6.79, 15.22], [-2.77, 7.87, 15.17], [-2.76, 5.67, 15.18], [-2.81, 4.58, 16.69], [-1.24, 5.62, 16.7], [-4.27, 3.4, 16.71], [-5.62, 4.52, 7.93], [-4.08, 5.6, 7.51], [2.06, 3.43, 7.51], [-4.11, 6.77, 9.07], [0.5, 3.31, 9.23], [0.5, 1.2, 9.23], [-5.69, 4.52, 10.68], [-4.15, 5.66, 10.65], [1.99, 3.37, 10.65], [-4.24, 6.78, 12.18], [0.37, 3.39, 12.18], [0.37, 1.13, 12.18], [-5.84, 4.53, 13.69], [-4.28, 5.63, 13.69], [1.86, 3.39, 13.69], [-4.32, 6.76, 15.22], [0.29, 3.33, 15.16], [0.28, 1.13, 15.23], [-5.8, 4.45, 16.68], [-4.35, 5.63, 16.7], [1.84, 3.41, 16.71], [0.53, 4.52, 7.93], [-1.01, 1.08, 7.51], [-1.01, 3.43, 7.51], [-1.03, 2.26, 9.07], [-2.57, 3.31, 9.23], [0.5, 5.72, 9.23], [0.46, 4.52, 10.68], [-1.08, 1.14, 10.65], [-1.08, 3.37, 10.65], [-1.17, 2.26, 12.18], [-2.7, 3.39, 12.18], [0.37, 5.65, 12.18], [0.32, 4.52, 13.69], [-1.22, 1.16, 13.75], [-1.21, 3.35, 13.75], [-1.23, 2.26, 15.4], [-2.75, 3.39, 15.24], [0.32, 5.7, 15.16], [0.3, 4.51, 16.58], [-1.21, 1.03, 16.92], [-1.25, 3.48, 16.92], [2.08, 4.93, 30.88], [-1.47, 4.09, 30.89], [-2.76, 6.76, 30.54], [-4.31, 4.5, 30.45], [0.99, 2.32, 29.39], [-0.37, 6.68, 29.39], [-2.74, 5.07, 27.84], [-2.8, 8.45, 27.84], [-1.23, 2.24, 27.93], [0.31, 4.5, 27.93], [-0.43, 6.74, 26.47], [1.05, 2.26, 26.47], [1.87, 5.07, 25.08], [-1.25, 3.93, 25.08], [-2.76, 6.76, 25.08], [-4.3, 4.5, 25.08], [1.08, 2.24, 23.66], [-0.46, 6.76, 23.66], [-2.76, 5.09, 22.28], [-2.77, 8.43, 22.27], [-1.23, 2.24, 22.26], [0.31, 4.5, 22.27], [-0.48, 6.77, 20.83], [1.1, 2.23, 20.83], [1.9, 5.08, 19.53], [-1.3, 3.93, 19.54], [-2.77, 6.76, 19.39], [-4.31, 4.5, 19.24], [1.06, 2.32, 18.01], [-0.46, 6.68, 18.01]], "relaxed_positions_A": [[-2.54, 4.52, 7.93], [-1.01, 5.6, 7.51], [-4.08, 3.43, 7.51], [-1.03, 6.77, 9.07], [-2.57, 7.83, 9.23], [-2.57, 5.72, 9.23], [-2.61, 4.52, 10.68], [-1.08, 5.66, 10.65], [-4.15, 3.37, 10.65], [-1.17, 6.78, 12.18], [-2.7, 7.9, 12.18], [-2.7, 5.65, 12.18], [-2.73, 4.51, 13.69], [-1.21, 5.66, 13.71], [-4.28, 3.39, 13.71], [-1.23, 6.79, 15.27], [-2.77, 7.88, 15.23], [-2.76, 5.67, 15.23], [-2.83, 4.57, 16.71], [-1.24, 5.61, 16.81], [-4.3, 3.38, 16.76], [-5.62, 4.52, 7.93], [-4.08, 5.6, 7.51], [2.06, 3.43, 7.51], [-4.11, 6.77, 9.07], [0.5, 3.31, 9.23], [0.5, 1.2, 9.23], [-5.69, 4.52, 10.68], [-4.15, 5.66, 10.65], [1.99, 3.37, 10.65], [-4.24, 6.78, 12.18], [0.37, 3.39, 12.18], [0.37, 1.13, 12.18], [-5.83, 4.52, 13.69], [-4.28, 5.65, 13.71], [1.87, 3.38, 13.71], [-4.3, 6.76, 15.27], [0.3, 3.32, 15.17], [0.3, 1.12, 15.26], [-5.8, 4.46, 16.71], [-4.33, 5.65, 16.76], [1.83, 3.43, 16.81], [0.53, 4.52, 7.93], [-1.01, 1.08, 7.51], [-1.01, 3.43, 7.51], [-1.03, 2.26, 9.07], [-2.57, 3.31, 9.23], [0.5, 5.72, 9.23], [0.46, 4.52, 10.68], [-1.08, 1.14, 10.65], [-1.08, 3.37, 10.65], [-1.17, 2.26, 12.18], [-2.7, 3.39, 12.18], [0.37, 5.65, 12.18], [0.33, 4.52, 13.68], [-1.21, 1.17, 13.76], [-1.21, 3.35, 13.75], [-1.23, 2.26, 15.44], [-2.75, 3.4, 15.26], [0.32, 5.71, 15.17], [0.29, 4.52, 16.55], [-1.23, 1.03, 16.96], [-1.25, 3.48, 16.96], [2.07, 4.93, 30.93], [-1.48, 4.1, 30.94], [-2.77, 6.76, 30.59], [-4.31, 4.51, 30.5], [0.99, 2.33, 29.44], [-0.38, 6.69, 29.44], [-2.74, 5.08, 27.9], [-2.8, 8.46, 27.89], [-1.24, 2.25, 27.98], [0.3, 4.51, 27.98], [-0.44, 6.75, 26.52], [1.04, 2.27, 26.52], [1.86, 5.08, 25.13], [-1.25, 3.94, 25.13], [-2.77, 6.77, 25.13], [-4.31, 4.51, 25.13], [1.07, 2.25, 23.71], [-0.47, 6.77, 23.71], [-2.77, 5.09, 22.3], [-2.78, 8.44, 22.3], [-1.24, 2.25, 22.31], [0.3, 4.51, 22.32], [-0.47, 6.77, 20.9], [1.07, 2.25, 20.89], [1.88, 5.09, 19.55], [-1.29, 3.93, 19.55], [-2.77, 6.77, 19.49], [-4.31, 4.51, 19.31], [1.07, 2.33, 18.1], [-0.47, 6.69, 18.1]], "largest_force_eV_per_A": 0.033}, "run_times": ["structure search with the learned potential PET-MAD and D3 (93 atoms): 221 s on 16 vCPUs (Intel Xeon).", "r²SCAN+rVV10 relaxation of a slab in our DFT code, 7 runs (30 to 93 atoms): 43 to 201 s each on 16 vCPUs (Intel Xeon).", "r²SCAN+rVV10 single point of a slab in our DFT code, 7 runs (30 to 93 atoms): 47 to 307 s each on 16 vCPUs (Intel Xeon)."]}